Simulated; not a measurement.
{"material": "amorphous Ge₄₄S₃₁Te₁₈Se₇", "family": "infrared chalcogenide glasses", "design": {"base": "Ge", "second": "Te", "second_percent": 18, "third": "Se", "third_percent": 7, "fourth": "S", "fourth_percent": 31}, "nominal_atomic_percent": {"Ge": 44.0, "S": 31.0, "Se": 7.0, "Te": 18.0}, "method": "A learned potential (a NEP) cooled 6 melts of about 100 atoms (starting temperature 1200 K) at 0.7 K/ps, under 0.3 GPa, and another, PET-MAD, annealed them. r²SCAN+rVV10 then relaxed each glass's atoms and volume at 0 K. The melts were cooled under a load, which was chosen to bring six trial glasses near their measured densities. So fast a quench leaves more disorder than a real glass has, and the composition may really crystallise or unmix. The cells were relaxed in r²SCAN+rVV10 at one k-point, without spin, first by VASP and then more tightly by our DFT code, which moved a cell's atoms by up to 0.44 Å. The density, the neighbours, the spectrum and HSE06's levels are our DFT code's, of the cells as it left them. The moduli, the formation energy and any dielectric constant are VASP's, of the cells as VASP had left them. A cell counts as relaxed if no force is over 0.15 eV/Å. A learned potential proposes how the ions follow a strain or a field, and directions in which it slides are pinned. That can leave one cell's modulus a fifth too high. The moduli are Voigt's averages, an upper bound. Neighbours are counted within 0.4 Å of the sum of their covalent radii but not across four-membered rings, and their means are over the atoms. The mean bond length averages each kind of bond's median. The formation energy is from the elements' crystals and molecules, whose runs had their own cutoff and k-meshes, with no correction. The electrons' responses are plain r²SCAN's. The spectrum is our DFT code's, of independent electrons on a 2×2×2 mesh, with the empty bands raised by HSE06's shift. Tauc's line is fitted where α is 100,000 to 400,000 per cm. The index is at 1550 nm, from that spectrum alone. The index leaves out the defects' absorption, below the Tauc gap or under 0.25 eV in r²SCAN. From that cut up to the foot of the range of Tauc's fit, or to 0.2 eV above the cut if that is higher, ε₂ is capped by a curve of Tauc's form, (1 − cut/E)², which is scaled to meet the spectrum there, so that ε₂ falls to zero with no step. That shape is a choice. The index's standard error holds the cut and the cap still. A nearly gapless cell's index can be a fifth from the others'. In plain r²SCAN the mean gap of the cells is 0.63 eV at Γ, but 0.52 eV on the spectrum's mesh, so a gap at Γ can overstate a cell's band gap.", "check_against_measurements": {"summary": "Against measurements on chalcogenide films and glasses, this method's mean error, and its root-mean-square error in a change, were: density 3% low and 4% (32 cases, and 1 with no value); Young's modulus 14% low and 20% (32 cases); index 7% high and 11% (18 cases); dielectric constant κ 4% high and 24% (8 cases, and 2 with no value); Tauc gap 22% low and 29% (27 cases). Over amorphous materials of all sorts, they were 1% high and 2% for 50 bond lengths, and 1% high and 13% for 53 coordination numbers. Between like materials the Tauc gap did no better than predicting no change. There were too few cases to judge dielectric constant κ. No formation energy or thermal conductivity was compared. The check didn't have the cap on the spectrum, or our DFT code's relaxation, spectra and levels, so the errors with those are untested.", "properties": {"density": {"bar": "met", "least_change_taken_as_resolved": "10%"}, "Young's modulus": {"bar": "missed, with an error in a change of 20%, against a bar of 13% and 44% for predicting no change", "least_change_taken_as_resolved": "22%"}, "refractive index": {"bar": "missed, with an error in a change of 11%, against a bar of 3.5% and 22% for predicting no change", "least_change_taken_as_resolved": "13%"}, "mean bond length": {"bar": "missed, with an error in a change of 2.7% among films, against a bar of 2% and 22% for predicting no change", "least_change_taken_as_resolved": "4%"}, "mean coordination number": {"bar": "missed, with an error in a change of 13% (15% among films), against a bar of 10% and 69% for predicting no change", "least_change_taken_as_resolved": "17%"}}, "failed": {"Tauc gap, between like materials": "an error in a change of 29%, against a bar of 9% and 24% for predicting no change"}}, "density_g_per_cm3": {"mean": 4.306, "standard_error": 0.032, "cells": 6}, "youngs_modulus_gpa": null, "refractive_index": {"mean": 3.279, "standard_error": 0.033, "cells": 6}, "static_dielectric_constant": {"mean": 16.528, "standard_error": 0.854, "cells": 3}, "tauc_gap_ev": {"mean": 0.849, "standard_error": 0.07, "cells": 6}, "mean_coordination": {"mean": 2.853, "standard_error": 0.01, "cells": 6}, "mean_bond_length_angstrom": {"mean": 2.444, "standard_error": 0.006, "cells": 6}, "formation_energy_ev_per_atom": {"mean": -0.118, "standard_error": 0.003, "cells": 6}, "reuss_lower_bound_on_youngs_modulus_gpa": null, "neighbours": {"Ge": {"Ge": {"number": 0.644, "median_distance_angstrom": 2.558}, "S": {"number": 1.576, "median_distance_angstrom": 2.276}, "Se": {"number": 0.352, "median_distance_angstrom": 2.423}, "Te": {"number": 0.992, "median_distance_angstrom": 2.68}}, "S": {"Ge": {"number": 2.237, "median_distance_angstrom": 2.276}}, "Se": {"Ge": {"number": 2.214, "median_distance_angstrom": 2.423}}, "Te": {"Ge": {"number": 2.426, "median_distance_angstrom": 2.68}}}, "spectrum": {"note": "Near and below the gap it includes the defect states that so fast a quench leaves. There one cell's transition can dominate, and so coarse a mesh can exaggerate it.", "photon_energy_ev": [0.3, 0.8, 1.3, 1.8, 2.3, 2.8, 3.3, 3.8], "epsilon_2": [0.0, 0.936, 2.49, 4.814, 6.43, 7.943, 8.788, 9.756]}, "each_cells_hse06_gap_between_levels_at_gamma_ev": [1.248, 1.041, 0.665, 0.999, 0.835, 0.826], "hse06_shift_of_the_spectrum_ev": 0.372, "each_cells_refractive_index": [3.163, 3.285, 3.316, 3.265, 3.234, 3.404], "notes_on_the_results": {"why_null": "Values of youngs_modulus_gpa and reuss_lower_bound_on_youngs_modulus_gpa that aren't known to be sound are left out.", "remarks": ["Cell 3 gave no response to a field. As VASP had left it, its gap in r²SCAN is under 0.25 eV, which is too narrow for a finite field.", "HSE06's highest filled and lowest empty levels at Γ may be a defect's.", "HSE06's shift is how much further apart it puts the six levels on each side of the gap, on average, than r²SCAN does.", "Tauc's line is fitted to the cells' mean r²SCAN spectrum of independent electrons, raised by HSE06's shift, where α is 100,000 to 400,000 cm⁻¹.", "The cells that have a spectrum have a mean density of 4.306 g/cm³.", "The index depends on the place and the shape of its cut. With a linear ramp from 0.2 eV below the cut to 0.2 eV above it, in place of the cap, it would be 3.341."]}, "run_times": ["melt and quench on a learned NEP in LAMMPS, and an anneal on PET-MAD-S 1.6, 6 runs (100 atoms): 1,079 to 1,252 s each on 4 vCPUs (AMD EPYC).", "r²SCAN+rVV10 relaxation in our DFT code, 6 runs (100 atoms): 59 to 153 s each on 8 vCPUs (AMD EPYC).", "r²SCAN optical spectrum and HSE06 levels in our DFT code, 6 runs (100 atoms): 89 to 244 s each on 16 vCPUs (AMD EPYC, Intel Xeon)."]}